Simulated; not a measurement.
{"kind": "a ferroelectric domain wall in a random alloy", "material": "Al₀.₈₃₃Mg₀.₀₈₃Zr₀.₀₈₃N", "phase": "wurtzite (P6₃mc), whose non-polar parent has flat hexagonal layers. That phase is assumed, and needn't be the stable one, nor switch in practice", "condition": "on its own relaxed lattice", "wall": "180° wall on (11-20), the armchair inversion boundary", "method": "Plane-wave PAW DFT at 0 K, with no applied field and no zero-point energy, in the DFT code, whose builds are named with the runs below. The main method is r²SCAN+rVV10, on whose forces the structures were relaxed. The periodic cell has 240 sites and two walls, and is 24 Å long. It holds one random arrangement (number 1), with the guests spread evenly over the planes, and its lattice is the single domain's, relaxed in the host's shape. The wall's energy is the mean of four walls, from two cells in which the domains have changed places, so that the alloy's local preference for either domain cancels. One wall was then put at four places, 1.6 Å apart, which climbing elastic bands join, with the wall held flat, so that all the rows of atoms in one plane reverse together. A wall that moves row by row meets lower barriers. The learned potential PET-MAD proposed starts and steps. It relaxed 6 shaken copies of each single domain, 11 of each place of the wall and several starting paths for each band, and DFT tried the lowest. A copy of a single domain in which a row had reversed wasn't counted, though in a rich alloy one can be lower. The values in r²SCAN, PBEsol, LDA and HSE06 are single points on the main method's structures, stretched as each one's lattice of the pure host is, which tend to agree better than separate relaxations would. In a rich alloy the pure host's stretch leaves the other methods under stress. The DFT code's energies are on a shifted 2×2×1 k-mesh, at a cutoff of 540 eV (510 in HSE06). Its search for lower electronic states was on for each of those points, which were closed shells, without spin.", "numerical_checks": "One arrangement in a small cell is only a sample. Along one series of AlScN the wall's energy strayed from a smooth trend by up to about 20%. Barriers hold only for the cell that is named, since in AlN eight lone defects' effects on one changed by 100% of their mean size, on average, in a cell of twice the area.", "series": ["The 180° wall on (11-20), the armchair inversion boundary, in AlN alloyed with Mg and Zr in the ratio 1:1, in arrangement 1, changing the share of its Al that is replaced", "The 180° wall on (11-20), the armchair inversion boundary, in AlN with about 17% of its Al replaced, in arrangement 1, changing the guests"], "lab_check": "No measured barrier or binding energy was found, nor any directly measured wall energy, so those are unchecked. The main method met five of six marks on walls' structure and gap, which were set beforehand. At GaN's (10-10) wall one domain's Ga layers lie 7.5 pm along c from the other's N layers, against a measured 8 ± 1 (7% less), and the wall expands by 4.7 pm, against 0 ± 4, which is the miss (1.7% of the planes' spacing; Labat et al., doi:10.1021/acsnano.5b03857). That plane is lower than (11-20), as is seen. The gap there is unchanged within 0.4%, where luminescence suggests a fall of 0.55% (arXiv:1607.04036). That met its mark only barely, so small changes of a gap shouldn't be trusted. In GaN with 31% Sc, the steps between facing columns are 2% larger for the metals, and 15% smaller for N, than those imaged in a film that its authors modelled at that share (arXiv:2312.08645).", "wall_energy_mJ_per_m2": {"r²SCAN+rVV10": 262, "r²SCAN": 250, "PBEsol": 253, "LDA": 265, "HSE06": 251}, "mean_barrier_of_the_three_steps_in_both_directions_mJ_per_m2": {"r²SCAN+rVV10": 230, "r²SCAN": 231, "PBEsol": 210, "LDA": 219, "HSE06": 228}, "agreement": "The methods agree on the sign of the wall's energy, and span 6% of the largest value. The methods agree on the sign of the mean barrier to one step of the wall, and span 9% of the largest value.", "frame": "The wall lies in the xy plane, with the domain A above it and B below, and a step moves it upwards, so that B grows. From the non-polar parent, A's cations are shifted against its anions towards +x, and B's towards −x, and at a 90° wall both towards +z as well. A row is a line of atoms along x.", "steps": [{"band": 1, "cations_in_the_rows_that_reverse": {"Al": 7, "Mg": 1}, "barrier_upwards_and_downwards_eV": {"r²SCAN+rVV10": [1.489, 1.412], "r²SCAN": [1.495, 1.419], "PBEsol": [1.366, 1.292], "LDA": [1.398, 1.324], "HSE06": [1.47, 1.388]}}, {"band": 2, "cations_in_the_rows_that_reverse": {"Al": 6, "Zr": 1, "Mg": 1}, "barrier_upwards_and_downwards_eV": {"r²SCAN+rVV10": [1.336, 1.561], "r²SCAN": [1.349, 1.566], "PBEsol": [1.233, 1.443], "LDA": [1.265, 1.484], "HSE06": [1.32, 1.548]}}, {"band": 3, "cations_in_the_rows_that_reverse": {"Al": 7, "Zr": 1}, "barrier_upwards_and_downwards_eV": {"r²SCAN+rVV10": [1.81, 1.883], "r²SCAN": [1.825, 1.9], "PBEsol": [1.642, 1.742], "LDA": [1.692, 1.783], "HSE06": [1.787, 1.871]}}], "in_r²SCAN+rVV10": {"lattice_Å": {"a": 3.173, "c": 5.009}, "shift_between_the_domains_as_a_share_of_the_pure_host's": 0.972, "wall's_area_in_the_cell_Å2": 110.1, "pure_host's_wall_energy_mJ_per_m2": 299, "bonds_and_charges": {"about": "An ion's neighbours are the counter-ions within 1.27 times the mean of its three shortest bonds.", "in_a_single_domain": {"Al": {"ions_by_number_of_neighbours": {"4": 100}, "shortest_mean_longest_bond_Å": [1.788, 1.901, 2.026], "least_and_most_Bader_charge": [2.49, 2.5]}, "N": {"least_and_most_Bader_charge": [-2.5, -2.0]}, "Mg": {"ions_by_number_of_neighbours": {"4": 10}, "shortest_mean_longest_bond_Å": [1.905, 2.044, 2.115], "least_and_most_Bader_charge": [1.69, 1.7]}, "Zr": {"ions_by_number_of_neighbours": {"4": 10}, "shortest_mean_longest_bond_Å": [1.974, 2.055, 2.143], "least_and_most_Bader_charge": [2.28, 2.31]}}, "within_2.9_Å_of_the_walls": {"Al": {"ions_by_number_of_neighbours": {"4": 54}, "shortest_mean_longest_bond_Å": [1.786, 1.895, 2.061], "least_and_most_Bader_charge": [2.49, 2.5]}, "N": {"least_and_most_Bader_charge": [-2.51, -2.09]}, "Mg": {"ions_by_number_of_neighbours": {"4": 5}, "shortest_mean_longest_bond_Å": [1.894, 2.035, 2.159], "least_and_most_Bader_charge": [1.69, 1.7]}, "Zr": {"ions_by_number_of_neighbours": {"4": 5}, "shortest_mean_longest_bond_Å": [1.983, 2.054, 2.119], "least_and_most_Bader_charge": [2.29, 2.31]}}}}, "gap_on_the_k-mesh,_which_misses_Γ,_in_a_single_domain_and_with_the_walls_eV": {"r²SCAN+rVV10": [2.9, 2.86], "HSE06": [3.74, 3.71]}, "structure_in_r²SCAN+rVV10": {"about": "The atoms within 2.9 Å of the plane where the domains were joined, in Å.", "cell": [[10.018, 0.0, 0.0], [0.0, 10.992, 0.0], [-0.022, 2.812, 23.872]], "atoms": ["Al -0.241 4.494 -2.413", "Al 2.175 6.296 -2.363", "N 0.279 6.338 -2.367", "N 2.698 4.500 -2.408", "Al -0.290 9.992 -2.372", "Al 2.177 0.860 -2.411", "N 0.287 0.803 -2.443", "N 2.715 10.008 -2.397", "Mg 4.762 4.428 -2.377", "Al 7.292 6.292 -2.357", "N 5.419 6.398 -2.275", "N 7.869 4.508 -2.445", "Zr 4.791 10.025 -2.407", "Al 7.312 0.886 -2.486", "N 5.441 0.900 -2.563", "N 7.781 9.990 -2.356", "Al -0.098 1.803 -0.886", "Al 2.226 3.590 -0.837", "N 0.295 3.605 -0.828", "N 2.607 1.736 -0.817", "Al -0.227 7.259 -0.820", "Al 2.182 9.017 -0.842", "N 0.271 9.078 -0.836", "N 2.756 7.244 -0.827", "Mg 4.718 1.817 -0.903", "Al 7.262 3.623 -0.854", "N 5.461 3.555 -0.785", "N 7.949 1.825 -0.995", "Al 4.690 7.207 -0.772", "Al 7.274 8.954 -0.829", "N 5.356 8.956 -0.754", "N 7.882 7.221 -0.838", "Al 0.433 9.964 0.845", "Al 2.852 0.763 0.768", "N -0.071 0.833 0.835", "N 2.341 9.952 0.791", "Al 0.362 4.526 0.825", "Al 2.877 6.319 0.860", "N -0.119 6.338 0.841", "N 2.299 4.526 0.837", "Al 5.380 9.879 0.862", "Zr 7.856 0.840 0.767", "N 4.818 0.634 0.771", "N 7.321 9.879 0.807", "Mg 5.412 4.583 0.852", "Al 7.980 6.287 0.796", "N 4.748 6.445 0.877", "N 7.570 4.492 0.851", "Al 0.457 7.262 2.371", "Al 2.910 9.093 2.402", "N -0.222 8.997 2.278", "N 2.342 7.253 2.430", "Al 0.492 1.772 2.442", "Al 2.845 3.648 2.396", "N -0.111 3.582 2.431", "N 2.448 1.758 2.390", "Al 5.355 7.264 2.367", "Al 7.958 9.054 2.359", "N 4.834 9.066 2.420", "N 7.278 7.290 2.269", "Zr 5.215 1.762 2.434", "Al 8.004 3.600 2.404", "N 4.706 3.687 2.537", "N 7.324 1.819 2.512"]}, "run_times": ["r²SCAN+rVV10 relaxation of the unit cell, with starts or steps proposed by the learned potential PET-MAD, and its Berry phases (4 atoms): 26 s on 8 vCPUs (AMD EPYC).", "r²SCAN+rVV10 relaxations and elastic bands of a clean wall in the DFT code, with starts or steps proposed by the learned potential PET-MAD (60 atoms): 322 s on 8 vCPUs (AMD EPYC).", "r²SCAN+rVV10 single points, with a search for lower electronic states (60 atoms): 61 s on 8 vCPUs (AMD EPYC).", "r²SCAN+rVV10 relaxations of the alloy's two single domains, in the DFT code, with starts or steps proposed by the learned potential PET-MAD (240 atoms): 783 s on 16 vCPUs (Intel Xeon).", "r²SCAN+rVV10 relaxations of the alloy with the wall at one place, in the DFT code, with starts or steps proposed by the learned potential PET-MAD, 5 runs (240 atoms): 202 to 336 s each on 16 vCPUs (AMD EPYC, AMD EPYC 9R45, Intel Xeon 6975P-C).", "r²SCAN+rVV10 elastic bands of one step of the wall, in the DFT code, with starts or steps proposed by the learned potential PET-MAD, 3 runs (240 atoms): 3,006 to 4,380 s each on 16 vCPUs (Intel Xeon).", "r²SCAN+rVV10 single points, with a search for lower electronic states (240 atoms): 2,079 s on 16 vCPUs (Intel Xeon).", "r²SCAN relaxation of the unit cell, with starts or steps proposed by the learned potential PET-MAD, and its Berry phases (4 atoms): 22 s on 8 vCPUs (AMD EPYC).", "r²SCAN single points, with a search for lower electronic states (240 atoms): 1,999 s on 16 vCPUs (Intel Xeon).", "PBEsol relaxation of the unit cell, with starts or steps proposed by the learned potential PET-MAD, and its Berry phases (4 atoms): 20 s on 8 vCPUs (AMD EPYC).", "PBEsol single points, with a search for lower electronic states (240 atoms): 421 s on 16 vCPUs (Intel Xeon).", "LDA relaxation of the unit cell, with starts or steps proposed by the learned potential PET-MAD, and its Berry phases (4 atoms): 17 s on 8 vCPUs (AMD EPYC).", "LDA single points, with a search for lower electronic states (240 atoms): 553 s on 16 vCPUs (Intel Xeon).", "HSE06 relaxation of the unit cell, with starts or steps proposed by the learned potential PET-MAD (4 atoms): 19 s on 8 vCPUs (AMD EPYC).", "HSE06 single points, with a search for lower electronic states (240 atoms): 8,726 s on 16 vCPUs (Intel Xeon)."]}